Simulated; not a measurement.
{"formula": "MnPdAs", "space_group": "P-62m", "property": "magnetocrystalline anisotropy and orbital moments", "method": {"name": "r²SCAN with spin–orbit coupling, in the projected form, by second variation, summed by tetrahedra, without the spins' canting", "program": "dft", "known_error": "On 20 ferromagnetic metals in our tests, given their measured structures and orders, it had the measured easy direction for 16 and the anisotropy constant within a factor of two for 10, but another order can reverse its sign. r²SCAN has no unique form for spins that can tilt. On 60 random magnets with small cells, in the DFT code but with smearing, older PAW data and coarser k-meshes, the spin–orbit part in its multicollinear form, which we trust less, differed from the projected form's by a median of 21%, and had the other sign for 6."}, "notes": ["The anisotropy is for 0 K, and includes the dipolar energy. We haven't tested the orbital moments against measurements.", "An element's sites are numbered as they come in the structure.", "The remaining notes are on the crystal's structure and ground state.", "A non-collinear magnetic order, of which none was calculated, may be lower.", "r²SCAN can give a metal moments that are too large, or that the real one lacks, and can choose the wrong order.", "r²SCAN's large moments on Mn made several metals' volumes over 5% too large in our tests."], "caution": "The crystal's structure or ground state is in some doubt; see the notes after the results.", "structure": {"cell": {"a": 6.659, "c": 3.781}, "sites": [["Mn", "3f", 0.4046, 0, 0], ["Pd", "3g", 0.7376, 0, 0.5], ["As", "1a", 0, 0, 0], ["As", "2d", "1/3", "2/3", 0.5]], "relaxed_in": "r²SCAN", "starting_structure": "a calculated one from the Materials Project"}, "values": {"anisotropy_constant_MJ_per_m3": -0.19, "anisotropy_energy_meV_per_magnetic_atom": -0.057, "easy_plane_at_right_angles_to": "c", "direction_is_clear_of_the_k_point_error": true, "field_that_turns_it_out_of_the_plane_T": 0.48, "spin_magnetisation_T": 0.98, "orbital_moments_μB": {"spins along c": {"Mn": 0.007, "Pd": 0.011, "As1": 0.001}, "spins along a": {"Mn": 0.008, "Pd": 0.007, "As1": -0.003}}}, "ground_state": {"method": "r²SCAN", "program": "dft", "energy_above_hull_meV_per_atom": 30, "magnetic_order": "ferromagnetic", "kind_of_order_is_decided_in_this_method": false}, "notes_on_the_results": {"notes": ["Spin–orbit coupling is added to the collinear state by second variation. In r²SCAN the spin moments within atomic spheres are Mn 4.12, As1 −0.14, As2 −0.07 μB.", "The spins lie in the plane at right angles to c. Along c they cost 0.057 meV per magnetic atom more, so K = −0.188 MJ/m³, to within about 0.049 from the k-points and how they are summed.", "In meV per magnetic atom, the energy along a less that along c is made of −0.0330 from spin–orbit coupling in second variation with smearing, −0.0129 from removing the smearing and −0.0108 from the dipolar fields between the atoms (without a sample's shape). Half the change in each element's spin–orbit energy is Mn +0.0162, Pd −0.0254, As −0.0207. That splits what two elements cause together equally between them, and would add up to the first part if second order were exact.", "Orbital moments are means over a site's atoms, projected on orthogonalised (Löwdin) atomic orbitals, in second variation, and positive where parallel to the atom's spin.", "As a magnet it has no easy axis, and so no magnetic hardness.", "The dipolar part is summed over the spin density of the run without spin–orbit coupling. It leaves out each atom's field on itself, taking an atom to be all the points that lie nearest to it.", "In its projected form, r²SCAN sees the spin density only along the direction that is being tested, so a tilt of the spins away from that direction has no exchange field. Symmetry lets the spins cant when they lie along some of these directions. The projected form leaves out the energy of that canting, which can exceed the whole anisotropy, and reverse its sign.", "The finest k-mesh has 9,720 points. The directions' energies are summed on it by tetrahedra, which have no smearing but converge more slowly with the k-mesh. The density, the spin and orbital moments and the elements' shares have a Gaussian smearing of 0.1 eV. The PAW data and the cutoff, of 528 eV, are the defaults of the DFT code.", "The remaining notes are on the crystal's structure and ground state.", "The magnetic order is undecided, since the lowest states are too close to rank with confidence."]}, "run_times": {"this_property": ["r²SCAN single point (9 atoms, 360 k-points, spin-polarised): 39 s on 4 vCPUs (Intel Xeon).", "NumPy and SciPy, dipolar sum over the spin density: 6 s on 4 vCPUs (Intel Xeon).", "r²SCAN single point with force-theorem magnetic anisotropy, continued from the converged state, 2 runs (9 atoms, 360 k-points, spin-polarised): 4.0 min (2,880-point k-mesh for the non-self-consistent bands) and 9.7 min (9,720-point k-mesh for the non-self-consistent bands) on 4 vCPUs (Intel Xeon).", "Together these used 58 vCPU-minutes."]}}